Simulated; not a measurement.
{"formula": "SrMg2P2", "space_group": "P-3m1", "property": "surface energy and band edges", "of": {"face": "(0 0 0 1)", "termination": "Mg, with P at 0.77 Å beneath it as cut"}, "method": {"name": "r²SCAN on a slab, with HSE06 for the band edges that are marked so", "program": "dft", "known_error": "In our tests on ten faces, ionisation energies were on average 0.4 eV off in HSE06 and 0.8 in r²SCAN, and up to 1.1 and 1.7 too low (MgO), and seven faces' affinities 0.3 and 0.4 eV off on average, and up to 0.9 and 1.2; the surface energy is untested."}, "notes": ["The cut breaks 12.5 Mg–P (2.63 Å) bonds per nm², for the two new faces together.", "The slab is bare and stoichiometric. A learned potential (PET-OMat) chose its cut and starting positions, from which r²SCAN relaxed it, with its middle held. A reconstruction may have been missed.", "The remaining notes are on the crystal's structure and ground state.", "The gap in r²SCAN is typically 20 to 30% too narrow, by our tests."], "structure": {"cell": {"a": 4.298, "c": 7.257}, "sites": [["Sr", "1a", 0, 0, 0], ["Mg", "2d", "1/3", "2/3", 0.3713], ["P", "2d", "1/3", "2/3", 0.7344]], "relaxed_in": "r²SCAN", "starting_structure": "a calculated one, made by putting other elements into a structure from the Materials Project or the Crystallography Open Database and relaxing it with the learned potential PET-OMat", "slab": {"atoms": 15, "thickness_A": 21.8, "surface_cell": {"a": 4.3, "b": 4.3, "gamma": 120.0}}}, "values": {"surface_energy_J_per_m2": 0.78, "ionisation_energy_eV": 3.99, "electron_affinity_eV": 2.17, "ionisation_energy_hse06_eV": 4.18, "electron_affinity_hse06_eV": 2.07, "gap_at_face_eV": 1.81, "tensile_surface_stress_averaged_over_directions_N_per_m": 1.0, "outer_atoms_move_out_from_slab_middle_A": {"Mg": -0.14}}, "ground_state": {"method": "r²SCAN", "program": "dft", "energy_above_hull_meV_per_atom": 0, "magnetic_order": "none"}, "run_times": {"this_property": ["The learned potential PET-OMat, first guess at the structure, which DFT may not use (5 atoms): 6 s on 4 vCPUs (AMD EPYC).", "The learned potential PET-OMat, screening and relaxations of candidate slabs, 3 runs (at most 128 atoms): from 18 s (1 face) to 2.8 min (12 faces) on 16 vCPUs (AMD EPYC), summing to 3.6 min.", "r²SCAN relaxation in a fixed cell, 6 runs (cell with vacuum): from 18 s (25 atoms, 8 k-points, 5 steps) to 51 s (80 atoms, 4 k-points, 4 steps) on 16 vCPUs (Intel Xeon), summing to 3.1 min.", "r²SCAN relaxation in a fixed cell, 2 runs (16 k-points, cell with vacuum): 12 s (15 atoms, 2 steps) and 13 s (10 atoms, 4 steps) on 4 vCPUs (Intel Xeon).", "r²SCAN single point, 11 runs: from 6 s (10 atoms, 9 k-points, cell with vacuum) to 44 s (30 atoms, 10 k-points, cell with vacuum) on 4 vCPUs (Intel Xeon), summing to 3.4 min.", "r²SCAN single point, 5 runs (cell with vacuum): from 10 s (40 atoms, 10 k-points) to 36 s (60 atoms, 6 k-points) on 16 vCPUs, summing to 1.8 min.", "r²SCAN single point with band energies, 3 runs (cell with vacuum): from 55 s (35 atoms, 15 k-points, bands at 35 k-points) to 2.9 min (80 atoms, 6 k-points, bands at 14 k-points) on 16 vCPUs (Intel Xeon), summing to 5.0 min.", "r²SCAN single point with band energies, 3 runs: from 4 s (5 atoms, 75 k-points, bands at 1 k-point) to 23 s (15 atoms, 25 k-points, bands at 16 k-points, cell with vacuum) on 4 vCPUs (Intel Xeon), summing to 32 s.", "HSE06 single point with band energies (5 atoms, 108 k-points, bands at 2 k-points): 15 s on 16 vCPUs (Intel Xeon).", "HSE06 single point, 4 runs (cell with vacuum): from 4 s (10 atoms, 9 k-points) to 3.2 min (60 atoms, 4 k-points) on 16 vCPUs, summing to 5.0 min.", "Together these used 5.3 vCPU-hours.", "These runs were for 4 cuts of its faces together."]}}